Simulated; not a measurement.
{"formula": "Sc8PSe3S4", "space_group": "R-3m", "property": "electric field gradients and quadrupole couplings", "method": {"name": "r²SCAN", "program": "dft", "known_error": "In our tests on 74 crystals, 83 quadrupole couplings of various elements lay typically 10% from the measured ones, and within 25% four times in five, though small ones can be far off."}, "notes": ["The gradients are for atoms at rest. Vzz is the tensor's principal value of largest size. A coupling is the size of eQVzz/h, for the isotope's tabulated quadrupole moment Q (Stone, IAEA, INDC(NDS)-0833, 2021). A site's number counts its element's sites in the structure's order."], "caution": "Some of these results are doubtful; see the notes after them.", "values": {"sites": {"Sc1": {"Vzz_1e21_V_per_m2": -0.09, "asymmetry": 0.0, "Vzz_axis": "along c", "isotope": "45Sc", "quadrupole_coupling_size_MHz": 0.476, "highest_NQR_line_MHz": 0.102}, "Sc2": {"Vzz_1e21_V_per_m2": -0.93, "asymmetry": 0.28, "Vzz_axis": "along its bonds to P and S", "isotope": "45Sc", "quadrupole_coupling_size_MHz": 4.96, "highest_NQR_line_MHz": 1.06}, "P": {"Vzz_1e21_V_per_m2": 0.05, "asymmetry": 0.0}, "Se": {"Vzz_1e21_V_per_m2": 1.68, "asymmetry": 0.69}, "S1": {"Vzz_1e21_V_per_m2": -1.17, "asymmetry": 0.0, "isotope": "33S", "quadrupole_coupling_size_MHz": 1.96, "highest_NQR_line_MHz": 0.978}, "S2": {"Vzz_1e21_V_per_m2": -0.6, "asymmetry": 0.33, "isotope": "33S", "quadrupole_coupling_size_MHz": 1.01, "highest_NQR_line_MHz": 0.513}}}, "structure": {"cell": {"a": 7.534, "c": 18.384}, "sites": [["Sc", "6c", 0, 0, 0.2407], ["Sc", "18h", 0.1571, 0.8429, 0.0867], ["P", "3a", 0, 0, 0], ["Se", "9e", 0.5, 0, 0], ["S", "3b", 0, 0, 0.5], ["S", "9d", 0.5, 0, 0.5]], "relaxed_in": "r²SCAN", "starting_structure": "a calculated one from the Alexandria database"}, "ground_state": {"method": "r²SCAN", "program": "dft", "energy_above_hull_meV_per_atom": 32, "magnetic_order": "none"}, "notes_on_the_results": {"notes": ["At P, Se, S1 and S2, a coarser mesh of k-points may change the gradient by up to a quarter, or by 0.04 × 10²¹ V/m² where it is small."]}, "run_times": {"this_property": ["r²SCAN single point with electric field gradients, 2 runs (16 atoms): 9 s (7×7×7 k-mesh) and 15 s (9×9×9 k-mesh) on 16 vCPUs (AMD EPYC)."]}}